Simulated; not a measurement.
{"formula": "Ta2C", "space_group": "P-3m1", "property": "relaxed structure and ground state", "method": {"name": "revPBE", "program": "dft", "in_general": "The crystal is relaxed with density functional theory in a plane-wave PAW code, using revPBE, a GGA functional, with spin. DFT starts from a learned potential's guess (PET-MAD or PET-OMat) where that lies near the starting structure, and from the starting structure too where the guess goes far. A few collinear magnetic orders are tried wherever a moment survives, and the relaxation keeps the starting symmetry unless such an order lowers it. All this is at 0 K, for perfectly ordered crystals, without zero-point energy, spin–orbit coupling, a Hubbard U or long-range dispersion forces."}, "values": {"volume_Å3_per_atom": 14.1, "density_g_per_cm3": 14.68, "formation_energy_eV_per_atom": -0.601, "band_gap_eV": 0.0, "magnetic_order": "none"}, "structure": {"cell": {"a": 3.132, "c": 4.978}, "sites": [["Ta", "2d", "1/3", "2/3", 0.2526], ["C", "1a", 0, 0, 0]], "relaxed_in": "revPBE", "starting_structure": "a measured one from the Crystallography Open Database", "before_relaxation": {"space_group": "P-3m1", "cell": {"a": 3.106, "c": 4.946}, "sites": [["Ta", "2d", "1/3", "2/3", 0.252], ["C", "1a", 0, 0, 0]]}}, "measured": ["Measured at an unlisted temperature: a = 3.106 Å and c = 4.946 Å (Zeitschrift für Kristallographie - New Crystal Structures 216, 329, 2001; COD 8101059). The relaxed volume is 2.3% larger. In the measured cell, the relaxed fractional coordinates put every atom within 0.01 Å of its measured place."], "notes_on_the_results": {"notes": ["Relaxed Ta₂C: space group P-3m1, 3 atoms in the primitive cell, 14.10 Å³ per atom, 14.68 g/cm³", "Neighbours: Ta has 3 C at 2.20 Å and 12 Ta (3 at 3.06, 3 at 3.10 and 6 at 3.13 Å). C has 6 Ta at 2.20 Å [CTa₆ octahedron].", "Formation energy: −0.601 eV per atom, from bcc Ta (space group Im-3m) and graphite (space group P6_3/mmc).", "Magnetism: no moments. No lower state came from starting with parallel spins.", "Band gap (revPBE): none, so it is a metal. Its electrons could fill whole bands, but these overlap the next by at least 0.76 eV. The density of states at the Fermi level, averaged over about 0.1 eV, is 0.22 per eV per atom."]}, "run_times": {"this_calculation": ["revPBE single point, 4 runs (3 atoms): from 3 s (288 k-points, spin-polarised) to 5 s (847 k-points, spin-polarised, light settings) on 4 vCPUs (Intel Xeon), summing to 16 s.", "revPBE relaxation (3 atoms, 1,125 k-points, 6 steps): 7 s on 4 vCPUs (Intel Xeon).", "revPBE relaxation (3 atoms, 6,048 k-points, 5 steps): 5 s on 16 vCPUs (AMD EPYC).", "revPBE single point with band energies (3 atoms, 1,352 k-points, bands at 540 k-points): 11 s on 4 vCPUs (Intel Xeon).", "Together these used 3.6 vCPU-minutes."]}}